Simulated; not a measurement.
{"formula": "SrCaO2", "space_group": "I4_1/amd", "property": "effective masses", "method": {"name": "r²SCAN without spin–orbit coupling or phonons, as the bare bands' conductivity masses, averaged over each edge's carriers at 300 K", "program": "The DFT code and BoltzTraP2 26.3.1", "known_error": "In our tests against HSE06 with spin–orbit coupling, r²SCAN's mean masses were 8% off for the electrons of 12 semiconductors and 13% off for the holes of nine, which were mostly too light."}, "notes": ["A carrier's mass is the harmonic mean over directions.", "The distance to the next band is the least at one k-point, among the states within 0.1 eV of the edge.", "The remaining notes are on the crystal's structure and ground state.", "The gap in r²SCAN is typically 20 to 30% too narrow, by our tests."], "caution": "The crystal's structure or ground state is in some doubt; see the notes after the results.", "values": {"electron_mass_mₑ": 0.56, "electron_masses_by_direction_mₑ": {"in the ab plane": 0.45, "along c": 1.1}, "electron_density_of_states_mass_mₑ": 0.66, "effective_density_of_conduction_states_at_300_K_per_cm3": 1.3e+19, "conduction_bottom_at": "Γ", "distance_to_the_next_conduction_band_eV": 0.0, "hole_mass_mₑ": 1.5, "hole_masses_by_direction_mₑ": {"in the ab plane": 1.1, "along c": 4.3}, "hole_density_of_states_mass_mₑ": 6.2, "effective_density_of_valence_states_at_300_K_per_cm3": 3.9e+20, "valence_top_at": "Γ", "distance_to_the_next_valence_band_eV": 0.0}, "structure": {"origin_choice": 2, "cell": {"a": 5, "c": 9.926}, "sites": [["Sr", "4a", 0, 0.75, 0.125], ["Ca", "4b", 0, 0.25, 0.375], ["O", "8e", 0, 0.25, 0.1351]], "relaxed_in": "r²SCAN", "starting_structure": "a calculated one from the Alexandria database"}, "ground_state": {"method": "r²SCAN", "program": "dft", "energy_above_hull_meV_per_atom": 35, "magnetic_order": "none"}, "notes_on_the_results": {"notes": ["Two bands meet at the valence top.", "The remaining notes are on the crystal's structure and ground state.", "Another structure of this formula, one from Alexandria in space group R-3m, lies 6 meV per atom below the crystal."]}, "run_times": {"this_property": ["r²SCAN single point with band energies, 4 runs (8 atoms, 75 k-points): from 4 s (bands at 1 k-point) to 17 s (bands at 234 k-points) on 4 vCPUs (AMD EPYC), summing to 41 s.", "r²SCAN single point with band energies, 3 runs (8 atoms, 75 k-points): from 6 s to 9 s (both of those: bands at 320 k-points) on 16 vCPUs (AMD EPYC), summing to 23 s.", "BoltzTraP2, band interpolation and Boltzmann transport (8 atoms, 10 bands, 692 irreducible k-points): 25 s on 4 vCPUs (Intel Xeon).", "Together these used 11 vCPU-minutes."]}}